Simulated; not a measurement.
{"subject": "A step of wet etching: the Si–Ge bond of Si(GeH₃)(OH)₂–GeH₃, attacked in water by HO₂⁻, as an oxidant, with 1 further water molecule", "context": "The cluster is a free molecule that stands for one site of SiGe, with no lattice to hold it. The etchant is met in the SC-1 clean. Clusters and etchants are crossed systematically, so this needn't be a workable etch, and one step's rate isn't a film's etch rate.", "cluster_smiles": "O[Si:1](O)([GeH3])[GeH3:2]", "etchant_smiles": "[O-:3][OH:4]", "numbered_atoms": "1 is the centre, 2 leaves it, and 3 or an atom like it attacks, and parts from 4. Protons on N, O, S and halogens are free to move, so the names are of the starting forms.", "total_charge": -1, "method": {"search": "A learned potential (OrbMol-v2), with a correction for the solvent that we fitted to DFT, searched at random for the complexes, intermediates and saddles, with protons passing directly or by way of the other molecules. It kept only paths on which the named etchant breaks the named bond, though a water may bind the centre too, and which leave the cluster's other bonds whole. So an attack by another of the molecules, on another bond or on a capping group may be faster. Most of that search ran on a quicker network that we taught to copy the potential, which then refined the lowest. All structures are closed shells, so no path by way of radicals, or of the solid's own electrons and holes, was searched.", "structures_and_vibrations": "B3LYP-D4 in PySCF, in a C-PCM continuum of water with SMD's radii (but at least 2 Å for metals), then converged the lowest candidates, followed each saddle downhill to both its ends by relaxations in short steps, and gave the vibrations, by differences of its forces. Its basis is def2-SVP on H to F, and def2-TZVP on heavier atoms without the main groups' f functions, with diffuse functions on N, chalcogens and halogens. Every structure, vibration and energy here is from DFT or beyond. ", "energies": "Final energies are single points by PySCF, in the def2-TZVPD basis with density fitting, in SMD's continuum of water at 25 °C, with SMD18's radii for Br and I and at least 2 Å for each metal. Elements past Kr have def2's scalar-relativistic core potentials, and there is no other relativity, no spin–orbit coupling and no counterpoise correction. The second continuum is C-PCM, with 1.2 times the van der Waals radii (1.32 Å for H, and at least 2.4 Å for metals) and no surface tensions. The values in a vacuum are on the same structures. There most ions with two or more negative charges don't bind their last electrons, which only the basis holds in. CCSD(T) is a composite estimate of its basis limit in a vacuum, with ωB97M-V's solvation energy added: Hartree–Fock in quadruple zeta, MP2's correlation extrapolated from triple and quadruple zeta (both by PySCF), and Psi4's DLPNO-CCSD(T) less its local MP2 in triple zeta, with its normal cut-offs, but for a tight one on pairs and looser ones on triples. The bases are jun-cc-pV(n+d)Z for H, B to F and Al to Cl, cc-pwCVnZ for the d block, and aug-cc-pwCVnZ less its highest diffuse shell for the heavier p block, with core potentials from Cu on. The d block's outer cores and the heavier p block's d shells are correlated, and other cores are frozen. On 14 small reactions of ours, the local approximation was 0.014 eV (0.6% of their mean size) from canonical CCSD(T) on average, and at most 0.04 eV (3%), and bound every complex a little too weakly.", "charges_and_bond_orders": "Charges, Wiberg's bond orders (both in intrinsic atomic orbitals) and frontier levels are ωB97M-V's in SMD. Atoms are numbered by their lines in that point's own structure, and angles are in degrees.", "free_energies": "A free energy adds to each method's energy the zero-point and thermal terms of a rigid rotor and harmonic oscillator, with Grimme's free-rotor entropy for soft modes, at 1 mol/L. Each state is the lowest arrangement that was found for it, with no symmetry number or entropy of conformers, so values are for one bond. Changes of conformer and of hydrogen bonds, the moves of protons away from an intermediate's centre or within the reactants' and products' complexes, and a metal's uptake of water are all taken to be fast.", "barriers_and_rates": "The barrier is the largest rise in free energy along the path, from the separate reactants, their complex, or any intermediate that is reached before that rise's top. B3LYP-D4, with estimated thermal terms, judges which minima off the path are so reached. But where such a minimum seemed deep enough to raise the barrier, and its way in lay within about 30 kJ/mol of that top, ωB97M-V at 25 °C settles it for all methods. Every method's barrier is along the path that is lowest by ωB97M-V, which needn't be its own lowest. Rates are Eyring's, with no tunnelling or recrossing. The continuum is that of pure water at 25 °C at every temperature, which is a rough stand-in for a hot or concentrated bath, and its own entropy is counted in the energy. Bringing molecules together costs a gas's entropy here, so a barrier from the separate reactants probably grows too fast with temperature, by roughly 15 kJ/mol in 100 K, and these rates give no reliable activation energy."}, "known_errors": "These calculations missed their check against measurements, in every method. On 31 measured rates of molecules in water, ωB97M-V's barriers are 13 kJ/mol (17%) off on average, which is over a hundredfold in rate. It orders 49 of 53 clearly different pairs of molecules' rates rightly, but its differences are about as far off as the measured ones are large. Against 19 etch rates of Si, Ge and their compounds, each taken as one site's barrier, it's 27 kJ/mol (30%) off, and orders only 16 of 21 clear pairs rightly, so it doesn't predict selectivities. Its 22 activation energies are 30 kJ/mol (51%) too low on average. No molecule tested an oxidation, fluoride's attack on Si, or any bond of Si or Ge but Si–O, and nothing tested HfO₂, ZrO₂, a low-k film or any III–V compound but AlN. For bonds of Ge, ωB97M-V rightly makes SiGe slower than Si in TMAH, but with a barrier 40 kJ/mol (46%) too high. That of Ge in H₂O₂ is 57 (83%) too high, which wrongly makes it slower than Si there, though it really etches far faster. The continuum alone hydrates a small ion too weakly, so with few waters the separate reactants lie too high, by tens of kJ/mol where there are none, and the levels above them are too low. The barrier can still be much higher, with so little water to carry a proton or hydrate the group that leaves. In our oxidations by peroxides, ωB97M-V is on average 14 kJ/mol (about 12% of the barrier) above CCSD(T) at 100 highest saddles whose O–O is over 1.7 Å, by up to 49, but on average level with it at 292 shorter ones. So a barrier with a long O–O is probably too high, and its choice between two mechanisms with unlike O–O lengths is unreliable. The products' complex is the lowest oxidised form that was found, which may lie further steps beyond the last saddle. In our own tests, three new searches in place of the one, with an earlier and less thorough way of following them up, moved 102 barriers by 4 kJ/mol (6%) on average, 13 of them by over 10, and by at most 26. Converging and vibrating the structures again in a triple-zeta basis on every atom moved 21 smaller cases' barriers by 1.2 kJ/mol (1.4%) on average, and by at most 4. The forces leave out the grid's response. Adding it, on a finer grid, moved 34 structures' free energies by 0.3 kJ/mol on average (0.4% of a typical barrier), and by at most 3.", "separate_reactants": {"about": "The zero of every level is the cluster alone at 1 mol/L, and the etchant together with its waters at 1 mol/L, each in the continuum.", "cluster": {"centre": "Si2", "centre's_charge": 1.14, "centre's_neighbours": [{"atoms": "Si2–Ge5", "group": "GeH₃, which leaves", "length_ang": 2.399, "bond_order": 0.91, "charge": 0.15}, {"atoms": "Si2–O1", "group": "OH", "length_ang": 1.664, "bond_order": 0.75, "charge": -0.91, "hydrogen_bonds_accepted": 0, "angle_from_the_leaving_atom": 110}, {"atoms": "Si2–O3", "group": "OH", "length_ang": 1.664, "bond_order": 0.75, "charge": -0.91, "hydrogen_bonds_accepted": 0, "angle_from_the_leaving_atom": 110}, {"atoms": "Si2–Ge4", "group": "GeH₃", "length_ang": 2.386, "bond_order": 0.94, "charge": 0.19, "angle_from_the_leaving_atom": 115}], "highest_filled_eV": -9.09, "lowest_empty_eV": 0.843}, "etchant_with_its_waters": {"molecules": "HO₂⁻ + H₂O", "highest_filled_eV": -8.452}}, "mechanism": "oxidation in several steps", "lowest_path_found": [{"point": "the reactants' complex", "molecules": "Ge₂SiH₇O₂⁻ + H₂O₂ + H₂O", "free_energy_at_25_C_kJ_per_mol": {"ωB97M-V": -12.2, "PBE0-D3(BJ)": -16.0, "r²SCAN-D4": -21.7, "LC-ωPBE-D3(BJ)": -8.1, "ωB97M-V in C-PCM": -27.7}, "energy_without_thermal_terms_by_ωB97M-V_kJ_per_mol": -74.0, "centre": "Si2", "centre's_charge": 1.18, "centre's_neighbours": [{"atoms": "Si2–Ge5", "group": "GeH₃, which leaves", "length_ang": 2.404, "bond_order": 0.88, "charge": 0.11}, {"atoms": "Si2–O1", "group": "OH", "length_ang": 1.681, "bond_order": 0.71, "charge": -0.92, "hydrogen_bonds_accepted": 0, "angle_from_the_leaving_atom": 102}, {"atoms": "Si2–O3", "group": "O", "length_ang": 1.6, "bond_order": 0.95, "charge": -1.07, "hydrogen_bonds_accepted": 2, "angle_from_the_leaving_atom": 113}, {"atoms": "Si2–Ge4", "group": "GeH₃", "length_ang": 2.411, "bond_order": 0.86, "charge": 0.09, "angle_from_the_leaving_atom": 110}]}, {"point": "saddle 1", "what": "Between the two ends of its descents, Si2–O6 forms.", "unstable_mode_per_cm": "133i", "that_mode_mostly_changes": ["Si2–O6"], "free_energy_at_25_C_kJ_per_mol": {"ωB97M-V": 17.2, "PBE0-D3(BJ)": 19.2, "r²SCAN-D4": 9.1, "LC-ωPBE-D3(BJ)": 26.6, "ωB97M-V in C-PCM": -6.8}, "energy_without_thermal_terms_by_ωB97M-V_kJ_per_mol": -48.2, "centre": "Si2", "centre's_charge": 1.2, "centre's_neighbours": [{"atoms": "Si2–Ge5", "group": "GeH₃, which leaves", "length_ang": 2.398, "bond_order": 0.87, "charge": 0.13}, {"atoms": "Si2–O1", "group": "OH", "length_ang": 1.664, "bond_order": 0.75, "charge": -0.93, "hydrogen_bonds_accepted": 0, "angle_from_the_leaving_atom": 119}, {"atoms": "Si2–O3", "group": "OH", "length_ang": 1.665, "bond_order": 0.75, "charge": -0.92, "hydrogen_bonds_accepted": 0, "angle_from_the_leaving_atom": 116}, {"atoms": "Si2–Ge4", "group": "GeH₃", "length_ang": 2.428, "bond_order": 0.84, "charge": 0.09, "angle_from_the_leaving_atom": 103}, {"atoms": "Si2–O6", "group": "O(O)", "length_ang": 2.36, "bond_order": 0.2, "charge": -0.59, "hydrogen_bonds_accepted": 1, "angle_from_the_leaving_atom": 75}]}, {"point": "intermediate 1", "what": "an adduct", "molecules": "Ge₂SiH₉O₄⁻ + H₂O", "free_energy_at_25_C_kJ_per_mol": {"ωB97M-V": -18.1, "PBE0-D3(BJ)": -16.1, "r²SCAN-D4": -30.3, "LC-ωPBE-D3(BJ)": -1.4, "ωB97M-V in C-PCM": -42.4}, "energy_without_thermal_terms_by_ωB97M-V_kJ_per_mol": -80.9, "centre": "Si2", "centre's_charge": 1.3, "centre's_neighbours": [{"atoms": "Si2–Ge5", "group": "GeH₃, which leaves", "length_ang": 2.445, "bond_order": 0.79, "charge": 0.09}, {"atoms": "Si2–O1", "group": "OH", "length_ang": 1.691, "bond_order": 0.69, "charge": -0.92, "hydrogen_bonds_accepted": 0, "angle_from_the_leaving_atom": 127}, {"atoms": "Si2–O3", "group": "OH", "length_ang": 1.705, "bond_order": 0.66, "charge": -0.88, "hydrogen_bonds_accepted": 1, "angle_from_the_leaving_atom": 118}, {"atoms": "Si2–Ge4", "group": "GeH₃", "length_ang": 2.527, "bond_order": 0.7, "charge": -0.02, "angle_from_the_leaving_atom": 91}, {"atoms": "Si2–O6", "group": "O(O)", "length_ang": 1.791, "bond_order": 0.53, "charge": -0.59, "hydrogen_bonds_accepted": 0, "angle_from_the_leaving_atom": 81}]}, {"point": "saddle 2", "what": "Between the two ends of its descents, Ge5–O6 forms, Si2–Ge5 breaks, O6–O7 breaks and H9 moves from O1 to O7.", "unstable_mode_per_cm": "385i", "that_mode_mostly_changes": ["O6–O7", "Ge5–O6"], "free_energy_at_25_C_kJ_per_mol": {"ωB97M-V": -0.4, "PBE0-D3(BJ)": -5.8, "r²SCAN-D4": -36.5, "LC-ωPBE-D3(BJ)": 27.2, "ωB97M-V in C-PCM": -26.2}, "energy_without_thermal_terms_by_ωB97M-V_kJ_per_mol": -58.0, "centre": "Si2", "centre's_charge": 1.34, "centre's_neighbours": [{"atoms": "Si2–Ge5", "group": "GeH₃, which leaves", "length_ang": 2.505, "bond_order": 0.66, "charge": 0.1}, {"atoms": "Si2–O1", "group": "OH", "length_ang": 1.692, "bond_order": 0.69, "charge": -0.93, "hydrogen_bonds_accepted": 0, "angle_from_the_leaving_atom": 130}, {"atoms": "Si2–O3", "group": "OH", "length_ang": 1.678, "bond_order": 0.71, "charge": -0.94, "hydrogen_bonds_accepted": 0, "angle_from_the_leaving_atom": 117}, {"atoms": "Si2–Ge4", "group": "GeH₃", "length_ang": 2.478, "bond_order": 0.74, "charge": 0.04, "angle_from_the_leaving_atom": 90}, {"atoms": "Si2–O6", "group": "O(O)", "length_ang": 1.755, "bond_order": 0.56, "charge": -0.58, "hydrogen_bonds_accepted": 0, "angle_from_the_leaving_atom": 73}], "other_changing_bonds": [{"atoms": "Ge5–O6", "length_ang": 2.607, "bond_order": 0.14}, {"atoms": "O6–O7", "length_ang": 1.616, "bond_order": 0.82}]}, {"point": "the products' complex", "molecules": "Ge₂SiH₇O₃⁻ + 2 H₂O", "free_energy_at_25_C_kJ_per_mol": {"ωB97M-V": -486.4, "PBE0-D3(BJ)": -468.8, "r²SCAN-D4": -482.3, "LC-ωPBE-D3(BJ)": -478.4, "ωB97M-V in C-PCM": -493.3}, "energy_without_thermal_terms_by_ωB97M-V_kJ_per_mol": -542.9, "centre": "Si2", "centre's_charge": 1.56, "centre's_neighbours": [{"atoms": "Si2–Ge5", "group": "GeH₃(O), which leaves", "length_ang": 3.162, "bond_order": 0, "charge": 0.83}, {"atoms": "Si2–O1", "group": "O(Ge)", "length_ang": 1.656, "bond_order": 0.71, "charge": -1.0, "hydrogen_bonds_accepted": 0}, {"atoms": "Si2–O3", "group": "OH", "length_ang": 1.672, "bond_order": 0.69, "charge": -0.93, "hydrogen_bonds_accepted": 0}, {"atoms": "Si2–Ge4", "group": "GeH₃", "length_ang": 2.398, "bond_order": 0.83, "charge": 0.06}, {"atoms": "Si2–O7", "group": "O", "length_ang": 1.587, "bond_order": 0.98, "charge": -1.09, "hydrogen_bonds_accepted": 2}], "imaginary_modes_counted_as_real_per_cm": ["26i"]}], "barrier": {"at_25_C_kJ_per_mol": {"ωB97M-V": 29.4, "PBE0-D3(BJ)": 35.2, "r²SCAN-D4": 30.8, "LC-ωPBE-D3(BJ)": 35.3, "ωB97M-V in C-PCM": 20.9}, "range_over_the_methods_kJ_per_mol": 14.4, "that_range_as_percent_of_ωB97M-V's_barrier": 49, "by_ωB97M-V_it_runs": "from the reactants' complex to saddle 1", "its_parts_by_ωB97M-V_kJ_per_mol": {"energy_in_a_vacuum": 3.8, "the_continuum": 22.0, "zero_point_energy": -0.7, "thermal_enthalpy": -3.4, "minus_T_times_entropy": 7.8}, "the_same_rise_by_the_structures'_B3LYP-D4_kJ_per_mol": 37.4}, "rates": [{"celsius": 25, "barrier_by_ωB97M-V_kJ_per_mol": 29.4, "log10_of_the_rate_per_second_with_1_mol_per_L_of_etchant": {"ωB97M-V": 7.6, "PBE0-D3(BJ)": 6.6, "r²SCAN-D4": 7.4, "LC-ωPBE-D3(BJ)": 6.6, "ωB97M-V in C-PCM": 9.1}, "log10_of_the_dilute_rate_constant_from_the_separate_reactants_by_ωB97M-V_L_per_mol_s": 9.8}, {"celsius": 80, "barrier_by_ωB97M-V_kJ_per_mol": 30.4, "log10_of_the_rate_per_second_with_1_mol_per_L_of_etchant": {"ωB97M-V": 8.4, "PBE0-D3(BJ)": 7.5, "r²SCAN-D4": 8.2, "LC-ωPBE-D3(BJ)": 7.4, "ωB97M-V in C-PCM": 9.6}}], "net_reaction": {"about": "That bond's reaction with the neutral reagent, between separate molecules in the continuum with no explicit water, each at 1 mol/L but for water, which is pure. The path's own products may differ from these, as by taking up water. Against eight measured equilibria, ωB97M-V's net reactions are 28 kJ/mol (109%) too favourable for the four in which HF replaces a borate's OH, and 6 (47%) off on average for the rest.", "smiles": "OO + O[Si](O)([GeH3])[GeH3] >> O + O[Si](O)([GeH3])[O][GeH3]", "free_energy_at_25_C_kJ_per_mol": {"ωB97M-V": -470.1, "PBE0-D3(BJ)": -449.2, "r²SCAN-D4": -461.9, "LC-ωPBE-D3(BJ)": -463.4, "CCSD(T)": -476.9, "ωB97M-V in C-PCM": -467.3}, "energy_without_thermal_terms_by_ωB97M-V_kJ_per_mol": -485.3}, "starts_in_the_search": 9295, "series": ["Si–GeH₃, with OH or GeH₃ on the centre, in which what changes is the number of GeH₃ groups on the centre", "Si(GeH₃)–GeH₃, with H or OH on the centre, in which what changes is the number of OH groups on the centre", "Si(GeH₃)–GeH₃, with OH or F on the centre, in which what changes is the number of F groups on the centre", "M(OH)₂ with two M′H₃ groups, one of which leaves, in which what changes is the elements M and M′", "Si(GeH₃)(OH)₂–GeH₃ with each etchant"], "structures_ang": {"the separate cluster": ["O -1.335 -1.035 1.150", "Si -0.541 0.064 0.185", "O -1.574 1.255 -0.349", "Ge 1.015 1.164 1.622", "Ge 0.428 -1.064 -1.697", "H -1.884 -1.717 0.731", "H -2.167 1.060 -1.092", "H 0.290 1.842 2.804", "H 2.030 0.153 2.190", "H 1.793 2.245 0.845", "H 1.190 -0.071 -2.600", "H 1.421 -2.152 -1.238", "H -0.665 -1.744 -2.552"], "the reactants' complex": ["O -1.550 -0.941 2.170", "Si -0.594 -0.351 0.921", "O -1.215 -0.566 -0.538", "Ge -0.235 1.999 1.327", "Ge 1.465 -1.551 1.242", "O 0.015 -1.843 -2.403", "O 1.042 -0.866 -2.709", "O -0.722 1.242 -2.419", "H -2.439 -0.562 2.260", "H -0.467 -1.422 -1.603", "H 0.604 2.659 0.204", "H -1.565 2.795 1.394", "H 0.510 2.288 2.654", "H 2.580 -1.021 0.310", "H 2.011 -1.436 2.686", "H 1.321 -3.064 0.942", "H 0.524 -0.023 -2.782", "H -0.292 2.006 -2.007", "H -0.994 0.658 -1.650"], "saddle 1": ["O 0.794 1.404 1.141", "Si 0.548 0.355 -0.128", "O -0.417 0.881 -1.378", "Ge 2.695 0.672 -1.216", "Ge 0.511 -2.002 0.308", "O -1.462 -0.025 1.048", "O -1.658 0.995 2.082", "O -3.141 0.552 -0.806", "H 0.007 1.458 1.732", "H -1.392 0.783 -1.285", "H 2.847 -0.162 -2.520", "H 3.900 0.239 -0.333", "H 3.014 2.136 -1.637", "H 1.639 -2.760 -0.449", "H -0.813 -2.686 -0.107", "H 0.726 -2.310 1.810", "H -1.696 0.469 2.899", "H -2.593 0.268 0.005", "H -3.510 -0.267 -1.167"], "intermediate 1": ["O 1.389 0.693 -1.316", "Si 0.157 0.031 -0.365", "O -0.204 0.911 1.050", "Ge -1.497 1.264 -1.823", "Ge -1.027 -2.073 -0.750", "O 1.264 -1.075 0.507", "O 2.559 -0.487 0.927", "O 1.484 0.732 3.150", "H 2.271 0.444 -0.988", "H -0.743 1.706 0.932", "H -1.665 0.638 -3.246", "H -2.971 1.316 -1.302", "H -1.189 2.766 -2.143", "H -0.649 -2.641 -2.147", "H -0.842 -3.258 0.238", "H -2.559 -1.827 -0.827", "H 2.326 -0.088 1.802", "H 0.749 0.848 2.498", "H 1.146 0.103 3.805"], "saddle 2": ["O -0.201 -0.733 1.979", "Si -0.306 -0.217 0.371", "O 0.104 -1.406 -0.740", "Ge -2.716 -0.792 0.323", "Ge -0.827 2.057 -0.542", "O 1.192 0.697 0.390", "O 2.445 -0.123 0.998", "O 2.863 -1.380 -1.363", "H 0.690 -0.605 2.348", "H 1.035 -1.399 -1.055", "H -3.587 -0.041 1.375", "H -3.023 -2.300 0.587", "H -3.435 -0.496 -1.028", "H 0.200 3.214 -0.684", "H -2.000 2.650 0.290", "H -1.414 1.848 -1.968", "H 2.982 0.635 1.287", "H 3.084 -0.737 -2.054", "H 2.915 -0.874 -0.515"], "the products' complex": ["O -0.030 1.007 1.103", "Si -0.469 0.968 -0.494", "O -1.494 2.272 -0.707", "Ge 1.535 1.366 -1.749", "Ge 0.681 -0.272 2.177", "O -2.926 -1.449 0.747", "O -1.193 -0.370 -0.946", "O 0.336 -2.534 -1.132", "H -2.420 -1.582 1.562", "H 0.967 -2.444 -0.402", "H 2.630 0.311 -1.451", "H 1.316 1.327 -3.283", "H 2.184 2.742 -1.449", "H 1.694 -1.079 1.346", "H 1.351 0.506 3.318", "H -0.475 -1.154 2.678", "H -1.186 3.126 -0.367", "H -0.234 -1.711 -1.064", "H -2.268 -1.030 0.113"]}, "run_times": ["search by a learned potential (OrbMol-v2) plus a model of solvation, 3 runs (13 to 19 atoms): 92 to 1,118 s each on 16 vCPUs (AMD EPYC, Intel Xeon).", "convergence of saddles, with the descents to their ends, by B3LYP-D4 in C-PCM water, in PySCF, 2 runs (19 atoms): 599 to 634 s each on 8 vCPUs (AMD EPYC, Intel Xeon).", "relaxation of the lowest candidates by B3LYP-D4 in C-PCM water, in PySCF, 3 runs (19 atoms): 266 to 335 s each on 8 vCPUs (Intel Xeon).", "vibrations by B3LYP-D4 in C-PCM water, in PySCF, 7 runs (13 to 19 atoms): 135 to 515 s each on 16 vCPUs (AMD EPYC, Intel Xeon).", "relaxation of the lowest candidates by B3LYP-D4 in C-PCM water, in PySCF, 5 runs (3 to 14 atoms): 17 to 197 s each on 4 vCPUs (AMD EPYC).", "search by a learned potential (OrbMol-v2) plus a model of solvation, 3 runs (3 to 6 atoms): 10 to 418 s each on 4 vCPUs (AMD EPYC).", "vibrations by B3LYP-D4 in C-PCM water, in PySCF, 3 runs (3 to 6 atoms): 7 to 28 s each on 4 vCPUs (AMD EPYC).", "def2-TZVPD single points in PySCF, in four functionals in SMD water, and in ωB97M-V also in C-PCM and a vacuum, 10 runs (3 to 19 atoms): 18 to 622 s each on 4 vCPUs (AMD EPYC, Intel Xeon)."]}